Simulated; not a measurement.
{"formula": "MgCd2ZnTe4", "space_group": "I-4", "property": "point defect", "of": {"defect": "Mg on Zn's site"}, "method": {"name": "HSE06 supercell at one k-point, with the atoms held where r²SCAN+rVV10 left them after a search in PBEsol, and corrected for its size", "program": "VASP 6.6.1, with our DFT code for the band gap and the permittivities, and pydefect 0.10.1 for the correction", "known_error": "This sort of defect wasn't checked systematically, but donors' levels deeper than 0.1 eV were 0.3 eV from measured ones on average, and anion vacancies' 0.5 eV."}, "notes": ["Charges from +2 to −2 were calculated, in a supercell of 48 atoms whose images lie 11.9 Å apart. There, at one mean-value k-point, away from Γ, VASP relaxed 13 defect structures with PBEsol, and then, with r²SCAN+rVV10, the best at each charge that the defect held. A relaxation stops, often at its first step in the second functional, once it is predicted to gain under 4 meV more in the first or 8 meV in the second, and that gain is counted. One that runs out of steps may have up to 50 meV left. The size correction (after Kumagai and Oba) uses a static permittivity of 9.5 to 9.6 by axis.", "An electron that might trap itself beside it wasn't sought. Only the nearest neighbours are listed, so longer bonds may be left out.", "The remaining notes are on the crystal's structure and ground state.", "The gap in r²SCAN+rVV10 is typically 20 to 30% too narrow, by our tests.", "With spin–orbit coupling a gap in r²SCAN+rVV10 is usually too narrow, so it needn't be nearer the real one than the gap without."], "structure": {"cell": {"a": 6.387, "c": 12.766}, "sites": [["Mg", "2a", 0, 0, 0], ["Cd", "2b", 0, 0, 0.5], ["Cd", "2c", 0, 0.5, 0.25], ["Zn", "2d", 0, 0.5, 0.75], ["Te", "8g", 0.2345, 0.2593, 0.8711]], "relaxed_in": "r²SCAN+rVV10", "starting_structure": "a calculated one from the Open Quantum Materials Database"}, "values": {"host_band_gap_eV": 2.14, "stable_charges": [0], "transition_levels": []}, "ground_state": {"method": "r²SCAN+rVV10", "program": "our DFT code", "energy_above_hull_meV_per_atom": 8, "magnetic_order": "none"}, "notes_on_the_results": {"notes": ["VASP then ran HSE06 on one of the defect's structures and on the perfect cell, with the atoms held. Those are the states that were stable in r²SCAN or might become so, and the hybrid hasn't tested any other charge. The valence-band top is the perfect cell's highest level, moved by r²SCAN's step from its k-point to the true top, and the gap of 2.1 eV is HSE06's by our DFT code. These values leave out spin–orbit coupling, which narrows the ground state's gap by 0.26 eV.", "The defect is neutral at every Fermi level, with no level found in the gap. No positive state was found to be stable in the gap. No negative state was found to be stable in the gap.", "Counting from the valence-band top, the study from r²SCAN+rVV10's energies, in the same gap, has no level in the gap.", "At a charge of 0, it has 4 Te at 2.77 Å, where Zn had 4 Te at 2.64 Å."]}, "run_times": {"this_property": ["Our DFT code, r²SCAN single point, 2 runs (8 atoms): 14 s (128 k-points) and 20 s (32 k-points) on 4 vCPUs.", "Our DFT code, r²SCAN single point with band energies (8 atoms, 32 k-points, bands at 49 k-points): 5 s on 16 vCPUs (AMD EPYC).", "Our DFT code, r²SCAN single point with band energies, 2 runs (8 atoms): 6 s (75 k-points, bands at 4 k-points) and 12 s (32 k-points, bands at 13 k-points) on 4 vCPUs.", "Our DFT code, HSE06 single point with band energies (8 atoms, 32 k-points, bands at 1 k-point): 43 s on 16 vCPUs (Intel Xeon).", "Our DFT code, r²SCAN DFPT Γ-point phonons, permittivity and Born charges with their ground state (8 atoms, 75 k-points, 7×7×7 k-mesh for the density and further k-points of its own for the field's response): 3.4 min on 4 vCPUs (Intel Xeon 6975P-C).", "pydefect, finite-size charge corrections, 12 runs: 2 to 3 s each on 4 vCPUs (Intel Xeon), summing to 27 s.", "Its runs, timed or not, include those on the perfect crystal, and the semilocal search for the defect's structures."]}}